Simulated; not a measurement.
{"formula": "MgGa2SiN4", "space_group": "I-42m", "property": "point defect", "of": {"defect": "Tm on Mg's site"}, "method": {"name": "r²SCAN supercell at one k-point, searched from several starting structures in PBEsol, relaxed in VASP, given its energies by single points in our DFT code, corrected for its size, and set against HSE06's band edges, with the 4f electrons of Tm held in the core, as many as Tm³⁺ has", "program": "VASP 6.6.1 for the supercells' structures, with our DFT code for their energies, our DFT code for the band edges and the permittivity, and pydefect 0.10.1 for the correction", "known_error": "This sort of defect wasn't checked systematically, but donors' levels deeper than 0.1 eV were 0.4 eV from measured ones on average, and anion vacancies' 0.6 eV; any level at which the 4f shell of Tm gains or loses an electron is missing, and so is any charge that needs one; formation energies were 0.5 eV off for Schottky and Frenkel pairs, nearly all in halides, and a like calculation of neutral oxygen vacancies was 0.8 eV off. All those tests but the oxygen vacancies' had VASP's energies for the supercells, and not our DFT code's. The cells weren't relaxed again in our DFT code, which would usually change the energies only slightly."}, "notes": ["Charges from +1 to −1 were calculated, in a supercell of 80 atoms whose images lie 9.6 Å apart. There, at one mean-value k-point, away from Γ, VASP relaxed ten defect structures with PBEsol, and then, with r²SCAN, the best at each charge that the defect held. A relaxation stops, often at its first step in the second functional, once it is predicted to gain under 4 meV more in the first or 8 meV in the second, and that gain is counted. One that runs out of steps may have up to 50 meV left. The size correction (after Kumagai and Oba) uses a static permittivity of 8.8 to 9.5 by axis.", "The remaining notes are on the crystal's structure and ground state.", "The gap in r²SCAN is typically 20 to 30% too narrow, by our tests."], "caution": "Some of these results are doubtful; see the notes after them.", "values": {"host_band_gap_eV": 4.19, "stable_charges": [1, 0], "transition_levels": [{"charges": "+1/0", "above_valence_band_eV": 4.15, "below_conduction_band_eV": 0.05, "kind": "shallow donor"}], "formation_energy_with_fermi_level_at_valence_band_top_eV": {"+1": -1.56, "0": 2.58}, "formation_energy_with_fermi_level_in_mid_gap_eV": 0.53, "growth_for_these_energies": {"favours_the_defect": "most", "chemical_potentials_from_elements_at_0_K_eV": {"Tm": -2.96, "Mg": -1.59}, "in_equilibrium_with": ["the phases into which the crystal would decompose, in its place", "elemental Ga", "solid GaN from the Materials Project", "solid MgSiN₂ from the Materials Project", "solid TmN from the Materials Project", "solid Tm₃Si₆N₁₁ (structure by analogy)"]}}, "structure": {"cell": {"a": 4.538, "c": 8.505}, "sites": [["Mg", "2a", 0, 0, 0], ["Ga", "4d", 0, 0.5, 0.25], ["Si", "2b", 0, 0, 0.5], ["N", "8i", 0.2211, 0.2211, 0.3793]], "relaxed_in": "r²SCAN", "starting_structure": "a calculated one from the Alexandria database"}, "ground_state": {"method": "r²SCAN", "program": "our DFT code", "energy_above_hull_meV_per_atom": 29, "magnetic_order": "none"}, "notes_on_the_results": {"notes": ["Aligned by the mean electrostatic potential, HSE06's valence-band top lies 0.64 eV below r²SCAN's, and its conduction-band bottom 0.23 eV above r²SCAN's, whose gap is 3.32 eV with the supercell's settings. Unless it is said below, a deep level stays put while those edges move, so its depth changes by that edge's shift.", "The formation energies and levels are from single points in our DFT code with r²SCAN, at the same k-point, on the structures that VASP relaxed: the perfect cell's and the defect's at charges of +1 and −1. The elements' energies are our DFT code's too, as the chemical potentials are. The structures, the spins, the orbitals that decide which states count and the band masses are VASP's. So are r²SCAN's own gap and band edges above. Our DFT code holds the 4f electrons of Tm in the core too, with an f projector that was set by agreement with VASP.", "The level (+1/0) is shallow: no deeper state of its electron was found by a search that began in PBEsol, and a hydrogen-like model with a calculated band mass of 0.28 free-electron masses binds it by roughly 0.047 eV.", "At a charge of +1, it has 4 N at 2.17 Å, where Mg had 4 N at 2.06 Å.", "These energies put the crystal 29 meV per atom above its competing phases of other formulas, which is within the functional's error, so it is taken as level with them, which narrows the chemical potentials' range or fixes them.", "The 4f electrons of Tm are held in the core, so any band edge, level or trapping that they would bring is left out. At a charge of −1 the extra electrons spread widely from each of the search's usual starting structures that settled in PBEsol, whose conduction band lies too low. So three distorted starting structures were relaxed again at a k-point where that band lies 0.91 eV higher. The lowest structure that kept those electrons localised was relaxed in r²SCAN at the usual k-point, and kept them there too.", "With the Fermi level at the valence-band top, the formation energy is 7.67 eV at a charge of −1. By these runs that charge is never stable, and in a larger cell the defect may not keep it.", "N₂ is taken as no richer than at 1000 K and 1 bar, and all else is at 0 K. With the Fermi level less than 1.56 eV above the valence-band top its energy is below zero, so it would form until it had pushed the Fermi level back.", "Only the nearest neighbours are listed, so longer bonds may be left out. HSE06 often makes so wide a gap too narrow, by a few tenths of an eV or, in the widest, by over 2 eV, so levels may lie further from one edge or both than is given, and one just inside the true gap may be missed. The edges' error also passes into the formation energies of charged states, and of those with a shallow or localised carrier."]}, "run_times": {"this_property": ["Our DFT code, r²SCAN single point, 2 runs: 7 s (8 atoms, 5×5×5 k-mesh) and 16 s (80 atoms, 1 k-point) on 4 vCPUs.", "Our DFT code, r²SCAN single point, 2 runs (80 atoms, 1 k-point, charged cell): 19 to 25 s each on 16 vCPUs (Intel Xeon).", "Our DFT code, HSE06 single point with band energies (8 atoms, 75 k-points, bands at 3 k-points): 24 s on 16 vCPUs (AMD EPYC).", "Our DFT code, r²SCAN single point with band energies (8 atoms, 245 k-points, bands at 4 k-points): 8 s on 4 vCPUs (AMD EPYC).", "Our DFT code, r²SCAN DFPT Γ-point phonons, permittivity and Born charges with their ground state (8 atoms, 5×5×5 k-mesh, further k-points of its own for the field's response): 4 s on one H100 GPU.", "pydefect, finite-size charge corrections, 10 runs: 2 s each on 4 vCPUs (Intel Xeon), summing to 20 s.", "Its runs, timed or not, include those on the perfect crystal, and any on an element, but not those behind its hull of competing phases."]}}